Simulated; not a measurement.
{"formula": "Pd2AuF11", "space_group": "Ibam", "property": "orbital make-up of the electronic states", "method": {"name": "r²SCAN+rVV10, with Löwdin's projections of the states", "program": "our DFT code", "known_error": "In our tests on 61 crystals, our DFT code and VASP agreed within 0.05 eV on a centre and 1 point on a share nine times in ten, but another choice of orbitals often changes a share by 10 to 60% of itself, and typically moves a centre by 0.1 eV, or by 0.3 for an early metal's d and 0.7 for a metal's p."}, "notes": ["Our DFT code projects the states on free atoms' orbitals, made orthogonal by Löwdin's method, and our own script averages over energy, so counts and shares are approximate.", "A shell's centre is the mean energy of the middle 80% of its filled states, over all its element's atoms, and its marks are the means around their 10% and 90% points. Its count includes its share of the bonds, so a formally empty shell has one too.", "What a shell has below the lowest energy that is counted, as in the 2s bands of N, O and F, is left out, so its count can be short.", "Energies are from the valence-band top, and states are counted down to −12 eV. A shell may have gaps between its marks, so its centre is a mean and needn't be a level. Weight in a distant band can pull a mark far out, and the centre too.", "The shares of the highest filled and the lowest empty state are means over any states that are degenerate with them. Those within 0.3 eV can differ, since a flatter band nearby can outweigh that state.", "The rest of the states lies in shells that aren't named, such as most elements' outer s, or in no orbital, as between the atoms. Most metals' empty p shells aren't projected on, so their neighbours' counts and shares take in part of that weight.", "These states are calculated without spin–orbit coupling, which would split Au 5d."], "caution": "The crystal's structure or ground state is in some doubt; see the notes after the results.", "values": {"filled_shells": {"Pd 4d": {"electrons_per_atom": 7.5, "centre_eV": -3.52, "lower_mark_eV": -6.3, "upper_mark_eV": -0.2}, "Au 5d": {"electrons_per_atom": 8.7, "centre_eV": -3.58, "lower_mark_eV": -7.2, "upper_mark_eV": -1.8}, "F 2p": {"electrons_per_atom": 5.5, "centre_eV": -3.07, "lower_mark_eV": -6.2, "upper_mark_eV": -0.6}}, "shares_within_0.3_eV_of_the_valence_band_top_percent": {"F 2p": 61, "Pd 4d": 36, "Au 5d": 1, "the rest": 2}, "shares_within_0.3_eV_of_the_conduction_band_bottom_percent": {"F 2p": 44, "Au 5d": 42, "Pd 4d": 10, "the rest": 4}, "shares_of_the_highest_filled_state_percent": {"F 2p": 62, "Pd 4d": 36, "the rest": 1}, "shares_of_the_lowest_empty_state_percent": {"F 2p": 42, "Au 5d": 38, "Pd 4d": 14, "the rest": 5}}, "structure": {"cell": {"a": 7.833, "b": 10.412, "c": 10.62}, "sites": [["Pd", "8j", 0.2214, 0.4044, 0], ["Au", "4a", 0, 0, 0.25], ["F", "4d", 0.5, 0, 0], ["F", "8j", 0.0676, 0.826, 0], ["F", "16k", 0.1461, 0.3016, 0.1307], ["F", "16k", 0.1891, 0.0243, 0.1312]], "relaxed_in": "r²SCAN+rVV10", "starting_structure": "a calculated one from the Alexandria database"}, "ground_state": {"method": "r²SCAN+rVV10", "program": "our DFT code", "energy_above_hull_meV_per_atom": 84, "magnetic_order": "none"}, "notes_on_the_results": {"notes": ["The remaining notes are on the crystal's structure and ground state.", "In our tests on compounds of Rh, Ir, Pd, Pt or Au with oxygen or a halogen, so narrow a gap in r²SCAN+rVV10 was typically 45 to 65% narrower than HSE06's, which may itself be too wide."]}, "run_times": {"this_property": ["Our DFT code, r²SCAN+rVV10 single point with density of states (28 atoms, 5×5×5 k-mesh, 9×9×9 k-mesh for the density of states): 42 s on 16 vCPUs (AMD EPYC)."]}}